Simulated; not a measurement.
{"formula": "VNiRuPt", "space_group": "Pmmm", "property": "electric field gradients and quadrupole couplings", "method": {"name": "r²SCAN", "program": "our DFT code", "known_error": "These runs use our DFT code's usual PAW data, as the ground state did."}, "notes": ["The gradients are for atoms at rest. Vzz is the tensor's principal value of largest size. A coupling is the size of eQVzz/h, for the isotope's tabulated quadrupole moment Q (Stone, IAEA, INDC(NDS)-0833, 2021).", "Spin–orbit coupling is left out, which can move the gradients at and beside Pt. In our tests it moved some heavy elements' by next to nothing, and Bi's in Bi₂Se₃ by over half.", "We haven't compared a gradient at Pt with measurement, so the known error doesn't cover it.", "The gradients are those of the magnetic state, whose order, uneven filling of the orbitals or slight distortion can give a site a gradient or an asymmetry that the structure's symmetry forbids. Where it makes a site's atoms differ, the largest is given. An NQR line leaves out the hyperfine field of that order, which would split it.", "The remaining notes are on the crystal's structure and ground state.", "The magnetic orders were compared without spin–orbit coupling, which is strong on Ru, and can change which is lowest.", "r²SCAN can give a metal moments that are too large, or that the real one lacks, and can choose the wrong order."], "caution": "Some of these results are doubtful; see the notes after them.", "structure": {"cell": {"a": 3.569, "b": 3.732, "c": 3.942}, "sites": [["V", "1a", 0, 0, 0], ["Ni", "1g", 0, 0.5, 0.5], ["Ru", "1f", 0.5, 0.5, 0], ["Pt", "1d", 0.5, 0, 0.5]], "relaxed_in": "r²SCAN", "starting_structure": "a calculated one from the Alexandria database"}, "values": {"sites": {"V": {"Vzz_1e21_V_per_m2": -0.76, "asymmetry": 0.54, "isotope": "51V", "quadrupole_coupling_size_MHz": 0.951, "highest_NQR_line_MHz": 0.198}, "Ni": {"Vzz_1e21_V_per_m2": 1.93, "asymmetry": 0.69, "isotope": "61Ni", "quadrupole_coupling_size_MHz": 7.54, "highest_NQR_line_MHz": 4.05}, "Ru": {"Vzz_1e21_V_per_m2": -5.61, "asymmetry": 0.8, "isotope": "101Ru", "quadrupole_coupling_size_MHz": 62.4, "highest_NQR_line_MHz": 17.1}, "Pt": {"Vzz_1e21_V_per_m2": 12.3, "asymmetry": 0.29, "Vzz_axis": "along a"}}}, "ground_state": {"method": "r²SCAN", "program": "our DFT code", "energy_above_hull_meV_per_atom": 18, "magnetic_order": "ferrimagnetic"}, "notes_on_the_results": {"notes": ["By Löwdin's projections in our DFT code, Pt's d orbitals hold 8.89 electrons, and dxy + dx²−y² − (dxz + dyz)/2 − dz² is −0.04, with z along the axis of Vzz. These counts move charge from anions to cations, so they compare only between sites with like neighbours, and to about 0.03 electron. A positive imbalance makes Vzz more positive, but uneven p orbitals, which aren't counted, often outweigh it.", "The gradient at Pt is what is left of large parts that cancel.", "The gradient at Ni is less sure than the known error says. In our repeats of gradients over 0.3 × 10²¹ V/m² that passed our other checks, our DFT code's and VASP's sizes differed by over a quarter at 17 of 48 sites of Ni, against 4% of the sites of most other elements.", "At V, Ni and Ru, a coarser mesh of k-points may change the gradient by up to a quarter, or by 0.04 × 10²¹ V/m² where it is small.", "Where the asymmetry is near 1, Vzz's sign and axis say little."]}, "run_times": {"this_property": ["Our DFT code, r²SCAN single point with electric field gradients (4 atoms, 18,480 k-points, spin-polarised): 99 s on 16 vCPUs (Intel Xeon).", "Our DFT code, r²SCAN single point with electric field gradients on a coarser k-mesh as a check (4 atoms, 7,260 k-points, spin-polarised): 64 s on 16 vCPUs (Intel Xeon).", "Our DFT code, r²SCAN single point (4 atoms, 4,004 k-points, spin-polarised): 56 s on 16 vCPUs (AMD EPYC).", "Together these used 58 vCPU-minutes."]}}